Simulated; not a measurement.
{"material": "amorphous TeO₂", "defect": "electrons trapped by the film itself, singly and as a closed-shell pair", "method": "These results are calculated by density functional theory, in the hybrid HSE06 unless a key names another functional. The film is modelled by 6 periodic cells, with no surface, which were chosen from 8 for a low energy and a wide gap. First the learned potential PET-MAD-S 1.6 quenched them from the melt at about 50 K/ps, with springs to keep hot anions from pairing. r²SCAN then aged each by keeping whichever of over 100 local disturbances lowered it, and r²SCAN+rVV10 relaxed it to zero stress. Plain r²SCAN then relaxed its atoms once more. Each site is one cell, with the deepest trap that was found in it at each charge. A pair can lie elsewhere than a single carrier, or switch several bonds, so U needn't be one trap's. Our plane-wave PAW DFT code relaxed each charge at fixed volume and spin, first in r²SCAN (500 eV) from distorted starts and from the neighbouring charges' structures, and then in HSE06 (450 eV) from the best of those, at Γ. Spin–orbit coupling and zero-point motion are left out. Charged cells have Kumagai and Oba's correction, and vertical levels that of Gake et al., both in our own code, with the film's dielectric constants from perturbation theory in r²SCAN, at Γ in one to three of its cells.", "known_error": "In our tests, mostly on vacancies, H and main-group guests in oxides and nitrides, a site's thermodynamic level in HSE06 moved by 0.05 eV in VASP at the same structures (root mean square), by 0.2 in a cell four times as large, and by 0.2 with 60% more starts, which moved a mean of six sites by 0.1. Most hardly moved, and a few by 1 eV or more. Those starts moved HSE06's vertical levels by 0.4 eV, and formation energies in both HSE06 and r²SCAN by 0.2, apart from two sites in Si₃N₄. Where we compared them, HSE06's gaps of such cells lay from about 1.5 eV under measured ones (SiO₂ and AlN) to about 1 over (Nb₂O₅), so whether a level near an edge is in a real film's gap isn't settled.", "check_against_measurements": "In HSE06, eleven vertical levels in amorphous oxides were 0.9 eV from measured absorption, photoemission and detrapping energies (root mean square), which misses our bar of 0.6, though an absorption also has the attraction that these leave out. The error in a change was 1.2 eV, against 2.1 for predicting none. HSE06's thermodynamic levels in two silicate glasses failed against redox potentials in melts: under 80% of pairs were in order, and changes were worse than predicting none. A melt compensates each charge and these cells don't, and the errors follow the defect's charge, by about 1 eV for each unit.", "definitions": "A level is the Fermi level at which two relaxed charges are equal in energy, whatever barrier lies between them. A vertical level keeps the atoms of its first charge, and has no attraction between electron and hole. Each method's edges are its own highest filled and lowest empty levels of the same cell with nothing added. They can be tail states, and they and the film's own traps can lie on the miscoordinated atoms that a fast quench leaves. U is the level at which a charge gains an electron less that at which it loses one. A carrier counts as spread if under about half of it lies in a sphere of 15 atoms' volume. So small a cell can't hold a shallow, hydrogen-like state. A state with no unpaired electron is spin-restricted. Each method has its own state of each charge, which is the lowest that it found, except that one with a spread carrier has to be 0.7 eV lower to count. Charges that weren't tried can be lower, as the film itself can trap further carriers. A bond is any contact within 0.45 Å of the covalent radii's sum that no third atom bridges at over 80°. An atom's spin or share is that in its Voronoi cell.", "charges_tried": ["0", "−1", "−2"], "site": "2 of 6", "the_host_cells_atoms_by_number_of_bonds_in_r2scan": {"O": {"1": 3, "2": 61, "3": 4}, "Te": {"3": 4, "4": 23, "5": 7}}, "structure_before_relaxing_made_from_the_r2scan_host": {"lattice_angstrom": [[11.875, -0.274, -0.096], [-0.276, 11.321, -0.369], [-0.094, -0.368, 12.148]], "positions_angstrom": {"O1": [9.17, 8.44, 3.34], "O2": [10.8, 4.76, 4.4], "O3": [7.98, 9.29, 10.76], "O4": [1.72, 1.35, 4.71], "O5": [10.44, 8.82, 9.7], "O6": [8.08, 7.05, 5.63], "O7": [1.74, 7.91, 6.35], "O8": [5.51, 1.97, 8.51], "O9": [10.52, 5.66, -0.03], "O10": [5.07, 6.72, 0.19], "O11": [6.28, 2.93, 11.0], "O12": [9.37, 10.06, 1.0], "O13": [4.17, 10.46, 2.33], "O14": [7.7, 7.61, 0.22], "O15": [1.58, 10.62, 2.7], "O16": [9.9, 0.14, 11.17], "O17": [0.99, 3.22, 6.39], "O18": [2.23, 3.52, 2.5], "O19": [8.88, -0.44, 8.78], "O20": [7.36, 4.9, 0.74], "O21": [0.76, 5.77, 2.8], "O22": [0.25, 9.66, 0.37], "O23": [8.53, 2.53, 0.25], "O24": [11.3, 3.49, 1.81], "O25": [9.16, 2.51, 4.29], "O26": [6.37, 0.88, 1.3], "O27": [0.35, 1.1, 0.58], "O28": [8.55, 2.21, 9.59], "O29": [0.3, 5.45, 7.47], "O30": [3.61, 11.14, 4.86], "O31": [8.28, 4.85, 3.25], "O32": [1.96, 0.86, 10.49], "O33": [6.3, 7.31, 8.41], "O34": [2.4, 10.84, -0.3], "O35": [9.06, -0.07, 3.71], "O36": [6.24, 4.85, 7.01], "O37": [5.52, 9.55, 0.29], "O38": [9.56, 2.47, 6.93], "O39": [11.2, 7.95, 7.11], "O40": [9.17, 9.71, 5.78], "O41": [3.91, 3.78, 5.82], "O42": [6.52, 9.47, 6.56], "O43": [0.54, 4.77, 10.27], "O44": [11.07, 10.39, 7.67], "O45": [6.29, 0.84, 3.87], "O46": [3.74, 2.68, 10.6], "O47": [1.04, 10.4, 5.82], "O48": [3.45, 1.93, 0.84], "O49": [1.85, 7.15, 0.04], "O50": [6.03, 10.06, 9.38], "O51": [10.93, 2.6, 11.46], "O52": [3.94, 6.44, 6.24], "O53": [4.9, 3.08, 2.72], "O54": [6.54, 3.3, 4.79], "O55": [8.67, 6.76, 9.83], "O56": [5.05, 7.75, 4.2], "O57": [4.21, 10.77, 7.48], "O58": [4.13, 5.55, 2.65], "O59": [2.5, 7.72, 3.89], "O60": [6.91, 4.81, 9.49], "O61": [3.84, 7.98, 10.49], "O62": [1.45, 7.14, 9.38], "O63": [10.05, 4.32, 8.85], "O64": [6.67, 6.88, 2.59], "O65": [2.94, 1.52, 7.27], "O66": [0.37, 8.28, 2.51], "O67": [1.61, 5.4, 5.06], "O68": [11.09, 0.78, 5.24], "Te69": [2.08, 4.7, 6.76], "Te70": [0.09, 4.82, 0.13], "Te71": [6.03, 10.66, 1.96], "Te72": [0.67, 7.16, 4.13], "Te73": [8.23, 6.32, 1.64], "Te74": [4.78, 7.26, 2.29], "Te75": [3.58, 8.12, 5.48], "Te76": [1.05, 1.15, 6.46], "Te77": [11.56, 5.77, 9.03], "Te78": [0.85, 9.36, 7.4], "Te79": [3.68, 0.81, 11.28], "Te80": [3.72, 3.85, 1.44], "Te81": [10.1, 9.98, 2.67], "Te82": [9.26, 0.92, 5.47], "Te83": [10.19, 2.45, 8.7], "Te84": [7.76, 8.7, 4.92], "Te85": [10.34, 1.6, 0.57], "Te86": [5.13, 3.48, 9.51], "Te87": [4.66, 0.97, 6.77], "Te88": [5.34, 4.9, 5.34], "Te89": [9.64, 9.16, 7.8], "Te90": [7.59, 5.99, 8.17], "Te91": [9.02, 4.38, 4.88], "Te92": [9.47, 8.36, -1.06], "Te93": [6.72, 2.46, 2.99], "Te94": [8.04, -0.22, 10.44], "Te95": [0.83, -0.55, 11.47], "Te96": [0.47, 3.98, 3.51], "Te97": [8.08, 3.63, 11.23], "Te98": [1.73, 9.13, 1.4], "Te99": [5.32, 9.12, 7.94], "Te100": [5.81, 7.73, 11.31], "Te101": [2.72, 6.45, 10.64], "Te102": [3.21, 0.54, 3.6]}}, "gap_in_hse06_ev": 3.9, "gap_in_r2scan_ev": 3.06, "levels": [{"charges": "0/−1", "above_valence_edge_in_hse06_ev": 3.13, "below_conduction_edge_in_hse06_ev": 0.77, "above_valence_edge_in_r2scan_ev": 2.58}, {"charges": "−1/−2", "above_valence_edge_in_hse06_ev": 1.99, "below_conduction_edge_in_hse06_ev": 1.9, "above_valence_edge_in_r2scan_ev": 1.57}, {"charges": "0/−2", "above_valence_edge_in_hse06_ev": 2.56, "below_conduction_edge_in_hse06_ev": 1.33, "above_valence_edge_in_r2scan_ev": 2.07}], "vertical_levels": [{"from_charge": "−1", "to_charge": "0", "above_valence_edge_in_hse06_ev": 1.71, "below_conduction_edge_in_hse06_ev": 2.18}, {"from_charge": "−1", "to_charge": "−2", "above_valence_edge_in_hse06_ev": 4.14, "below_conduction_edge_in_hse06_ev": -0.24, "notes_on_hse06": ["Here it lies within the conduction band."]}, {"from_charge": "−2", "to_charge": "−1", "above_valence_edge_in_hse06_ev": 0.79, "below_conduction_edge_in_hse06_ev": 3.1}], "u_by_charge_in_hse06_ev": {"−1": -1.14}, "states_in_hse06": [{"charge": "0", "unpaired_electrons": 0, "lowest_of_the_charges_tried_at_fermi_levels": "below 2.56 eV", "unpaired_electrons_tried_in_either_method": [0], "starts": {"HSE06": 1, "r²SCAN": 4}, "largest_force_ev_per_angstrom": 0.007}, {"charge": "−1", "unpaired_electrons": 1, "carriers": "bound", "correction_included_in_hse06_ev": 0.07, "atoms_with_most_spin": [{"atom": "Te80", "spin": 0.57, "bonds": "O at 1.98, O at 2.04, O at 2.12, O at 2.16 Å"}, {"atom": "O53", "spin": 0.14, "bonds": "Te at 1.87, Te at 2.12 Å"}], "other_minima": [{"uncorrected_energy_over_this_in_hse06_ev": 0.12, "unpaired_electrons": 1}, {"uncorrected_energy_over_this_in_hse06_ev": 0.22, "unpaired_electrons": 1}, {"uncorrected_energy_over_this_in_hse06_ev": 0.41, "unpaired_electrons": 1}], "unpaired_electrons_tried_in_either_method": [1], "starts": {"HSE06": 6, "r²SCAN": 10}, "largest_force_ev_per_angstrom": 0.04, "relaxed_positions_of_atoms_that_moved_over_0.15_angstrom": {"O18": [2.33, 3.45, 2.71], "O24": [11.46, 3.4, 1.78], "O48": [3.28, 1.96, 0.82], "O53": [4.75, 2.92, 2.89], "Te93": [6.56, 2.49, 3.02], "Te96": [0.63, 3.91, 3.47]}}, {"charge": "−2", "unpaired_electrons": 0, "carriers": "bound", "lowest_of_the_charges_tried_at_fermi_levels": "above 2.56 eV", "correction_included_in_hse06_ev": 0.12, "shortest_new_or_shortened_unbridged_contacts_between_the_films_cations": ["Te72–Te75 at 3.08 Å"], "trapped_pairs": [{"what": "a pair of electrons", "mainly_on": [{"atom": "Te75", "share": 0.37, "bonds": "O at 1.98, O at 2.01, O at 2.12, Te at 3.08, Te at 3.12 Å"}]}], "unpaired_electrons_tried_in_either_method": [0], "starts": {"HSE06": 1, "r²SCAN": 20}, "largest_force_ev_per_angstrom": 0.037, "relaxed_positions_of_atoms_that_moved_over_0.15_angstrom": {"O1": [9.23, 8.34, 3.45], "O2": [10.8, 4.52, 4.49], "O3": [7.92, 9.35, 10.89], "O4": [1.68, 1.18, 4.76], "O7": [2.14, 8.03, 7.12], "O8": [5.45, 2.16, 8.44], "O10": [4.77, 6.65, -0.18], "O12": [9.46, 9.82, 1.05], "O14": [7.45, 7.58, 0.22], "O15": [1.69, 10.36, 2.83], "O21": [0.63, 5.68, 2.77], "O22": [0.32, 9.71, 0.21], "O25": [9.26, 2.37, 4.19], "O26": [6.44, 0.71, 1.17], "O31": [8.59, 4.76, 3.0], "O32": [1.79, 1.11, 10.48], "O34": [2.38, 11.0, -0.52], "O35": [9.2, -0.2, 3.68], "O37": [5.34, 9.44, 0.31], "O38": [9.38, 2.39, 6.89], "O39": [11.36, 8.01, 7.3], "O45": [6.49, 0.79, 3.77], "O46": [3.68, 2.85, 10.53], "O47": [1.27, 10.37, 6.16], "O53": [4.94, 2.81, 2.73], "O54": [6.87, 3.38, 4.54], "O57": [4.35, 10.93, 7.48], "O58": [4.44, 5.35, 2.83], "O59": [2.7, 7.37, 2.75], "O61": [3.7, 8.07, 10.36], "O62": [1.25, 7.18, 9.53], "O64": [6.76, 6.76, 2.74], "O66": [0.4, 8.21, 2.25], "O68": [11.09, 0.68, 5.38], "Te72": [1.13, 7.21, 3.82], "Te74": [4.78, 7.15, 2.48], "Te75": [3.44, 8.24, 5.59], "Te78": [0.97, 9.4, 7.77], "Te79": [3.55, 0.94, 11.12], "Te81": [10.19, 9.8, 2.71], "Te86": [5.1, 3.64, 9.5], "Te88": [5.25, 5.17, 5.49], "Te91": [8.89, 4.21, 4.74], "Te93": [6.81, 2.4, 2.87], "Te98": [1.79, 9.02, 1.19]}}]}